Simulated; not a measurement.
{"formula": "La2IrPt3Ga4", "space_group": "P-4m2", "property": "Mössbauer parameters", "of": {"nucleus": "193Ir"}, "method": {"name": "r²SCAN", "program": "dft", "known_error": "These runs use's own PAW data, which differ from the ground state's."}, "notes": ["Spin–orbit coupling is left out, which can move the gradients at and beside Ir and Pt. In our tests it moved some heavy elements' by next to nothing, and Bi's in Bi₂Se₃ by over half."], "structure": {"cell": {"a": 4.294, "c": 10.446}, "sites": [["La", "2g", 0, 0.5, 0.2491], ["Ir", "1a", 0, 0, 0], ["Pt", "1b", 0.5, 0.5, 0], ["Pt", "2g", 0, 0.5, 0.6327], ["Ga", "1c", 0.5, 0.5, 0.5], ["Ga", "1d", 0, 0, 0.5], ["Ga", "2g", 0, 0.5, 0.8734]], "relaxed_in": "r²SCAN", "starting_structure": "a calculated one from the Alexandria database"}, "values": {"sites": {"Ir": {"isomer_shift_mm_per_s": -0.22, "quadrupole_splitting_mm_per_s": 0.97, "Vzz_1e21_V_per_m2": 6.29, "asymmetry": 0, "Vzz_axis": "along c"}}}, "ground_state": {"method": "r²SCAN", "program": "dft", "energy_above_hull_meV_per_atom": 0, "magnetic_order": "none"}, "notes_on_the_results": {"notes": ["The parameters are for atoms at rest. Velocities are for the γ ray of 73 keV. The splitting has the sign of eQVzz, for the ground level's tabulated quadrupole moment Q of +751 mb (Stone, IAEA, INDC(NDS)-0833, 2021).", "By Löwdin's projections in the DFT code, Ir's d orbitals hold 8.09 electrons, and dxy + dx²−y² − (dxz + dyz)/2 − dz² is −0.16, with z along the axis of Vzz. These counts move charge from anions to cations, so they compare only between sites with like neighbours, and to about 0.03 electron. A positive imbalance makes Vzz more positive, but uneven p orbitals, which aren't counted, often outweigh it.", "The isomer shift is against Ir metal, from the density at the nucleus by a straight line that is fitted to the measured shifts of 7 sites. So few sites make the known error itself unsure, and five of them are complex ions, which we calculated in salts of our own choice."]}, "run_times": {"this_property": ["r²SCAN single point with electric field gradients (10 atoms, 2,000 k-points): 3.0 min on 4 vCPUs (Intel Xeon).", "r²SCAN single point with electric field gradients on a coarser k-mesh as a check (10 atoms, 968 k-points): 49 s on 4 vCPUs (Intel Xeon).", "r²SCAN single point (10 atoms, 432 k-points): 42 s on 4 vCPUs (AMD EPYC).", "Together these used 18 vCPU-minutes."]}}